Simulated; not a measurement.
{"formula": "RbZn4(BO3)3", "space_group": "P2/c", "property": "point defect", "of": {"defect": "F on O's site", "site": ["O", "4g", 0.0436, 0.2525, 0.8914]}, "method": {"name": "r²SCAN supercell at one k-point, searched from several starting structures in PBEsol, corrected for its size, and set against HSE06's band edges", "program": "VASP 6.6.1, with our DFT code for the band edges and the permittivity, and pydefect 0.10.1 for the correction"}, "notes": ["The remaining notes are on the crystal's structure and ground state.", "The gap in r²SCAN is typically 20 to 30% too narrow, by our tests."], "caution": "Some of these results are doubtful; see the notes after them.", "structure": {"cell": {"a": 6.854, "b": 5, "c": 12.696, "beta": 92.46}, "sites": [["Rb", "2e", 0, 0.2289, 0.25], ["Zn", "4g", 0.209, 0.3348, 0.5609], ["Zn", "4g", 0.487, 0.1494, 0.1246], ["B", "2f", 0.5, 0.6538, 0.25], ["B", "4g", 0.1897, 0.1531, 0.9535], ["O", "2f", 0.5, 0.3773, 0.25], ["O", "4g", 0.0436, 0.2525, 0.8914], ["O", "4g", 0.2628, 0.1057, 0.4381], ["O", "4g", 0.2737, 0.2956, 0.0378], ["O", "4g", 0.4065, 0.2087, 0.669]], "relaxed_in": "r²SCAN", "starting_structure": "a measured one from the Crystallography Open Database"}, "values": {"host_band_gap_eV": 4.76, "stable_charges": [1, -1], "further_charges_may_be_stable": true, "transition_levels": [{"charges": "+1/-1", "above_valence_band_eV": 3.84, "below_conduction_band_eV": 0.93}], "formation_energy_with_fermi_level_at_valence_band_top_eV": {"+1": -1.94, "-1": 5.74}, "formation_energy_with_fermi_level_in_mid_gap_eV": 0.44, "growth_for_these_energies": {"favours_the_defect": "most", "chemical_potentials_from_elements_at_0_K_eV": {"F": -4.17, "O": -3.27}, "in_equilibrium_with": ["elemental Zn", "solid ZnO from the Materials Project", "solid Rb₂B₄O₇ from the Materials Project", "solid Zn₄B₆O₁₃ from the Materials Project", "solid Rb₂ZnF₄ from the Materials Project"]}}, "ground_state": {"method": "r²SCAN", "program": "our DFT code", "energy_above_hull_meV_per_atom": 4, "magnetic_order": "none"}, "notes_on_the_results": {"notes": ["Charges from +1 to −1 were calculated, in a supercell of 68 atoms whose images lie 8.5 Å apart. There, at one mean-value k-point, away from Γ, VASP relaxed 13 defect structures with PBEsol, and then, with r²SCAN, the best at each charge that the defect held. A relaxation stops, often at its first step in the second functional, once it is predicted to gain under 4 meV more in the first or 8 meV in the second, and that gain is counted. One that runs out of steps may have up to 50 meV left. The size correction (after Kumagai and Oba) uses a static permittivity of 6.7 to 8.2 by axis. Of three sites it is on the one that is lowest at a charge of +1, by 0.48 and 0.71 eV in PBEsol. Its other charges were started only there, and on another site its levels may differ. Of the five sites that O has, only three were calculated.", "Aligned by the mean electrostatic potential, HSE06's valence-band top lies 0.91 eV below r²SCAN's, and its conduction-band bottom 0.41 eV above r²SCAN's, whose gap is 3.44 eV with the supercell's settings. Unless it is said below, a deep level stays put while those edges move, so its depth changes by that edge's shift.", "The level (+1/−1) takes more than one electron at once, but there the charge 0 lies 0.06 eV higher with its electron self-trapped (and its self-interaction taken out), so near that a negative U isn't shown.", "At a charge of +1, it has 1 B at 1.41 Å, where O had 1 B at 1.34 Å and 1 Zn at 1.90 Å (of which 1 Zn is now 2.27 Å away). At a charge of −1, it has 1 B at 1.47 Å, where O had 1 B at 1.34 Å and 1 Zn at 1.90 Å (of which 1 Zn is now 2.94 Å away), and lies 1.5 Å off the site.", "These energies put the crystal 4 meV per atom above its competing phases of other formulas, which is within the functional's error, so it is taken as level with them, which narrows the chemical potentials' range or fixes them.", "The following capture's numbers are only for information, and aren't settled, since one of its two states is never stable. At a charge of 0 the defect can capture a hole from the valence-band top, which frees 3.90 eV. The atoms then move, by 6.5 amu^½ Å in mass-weighted distance, and give 1.91 eV to phonons, so the emission peaks at 1.99 eV. Of that relaxation, 0.33 eV is the correction for the cell's size, mostly for the ions' polarisation beyond it. The motion and its forces are only those within the cell. By the forces that set off that motion, the phonons' mean energy is 50 meV, and so the Huang–Rhys factor is 39. That makes the band 0.73 eV wide at half its height in the cold, and 0.84 eV at 300 K. The two states' parabolas cross 0.52 eV up, which is the classical barrier to capture without light. Any error in HSE06's gap passes into these energies. This capture is at the level (+1/0), 3.90 eV above the valence-band top and 0.86 eV below the conduction-band bottom. That isn't among the levels above, since the state at a charge of 0 misses being stable by 0.06 eV where it comes nearest. In that state the electron traps itself. 30% of its orbital is on one Zn, with 37% in all on four O and 11% on another Zn nearby. The first Zn's 3 bonds to O, of 1.87 to 1.91 Å, lengthen by 0.08 Å. The Zn moves 0.76 Å relative to those neighbours.", "With the Fermi level at the valence-band top, the formation energy is 1.96 eV at a charge of 0. By these runs that charge is never stable.", "F₂ and O₂ are taken as no richer than at 1000 K and 1 bar, and all else is at 0 K. With the Fermi level less than 1.94 eV above the valence-band top its energy is below zero, so it would form until it had pushed the Fermi level back.", "Only the nearest neighbours are listed, so longer bonds may be left out. HSE06 often makes so wide a gap too narrow, by a few tenths of an eV or, in the widest, by over 2 eV, so levels may lie further from one edge or both than is given, and one just inside the true gap may be missed. The edges' error also passes into the formation energies of charged states, and of those with a shallow or localised carrier."], "on_the_method": {"known_error": "Twenty donors' levels were 0.15 eV from measured ones on average, but the seven deeper than 0.1 eV were 0.4 off and the worst 1.4; formation energies were 0.5 eV off for Schottky and Frenkel pairs, nearly all in halides, and a like calculation of neutral oxygen vacancies was 0.8 eV off."}}, "run_times": {"this_property": ["Our DFT code, r²SCAN single point (34 atoms, 24 k-points): 45 s on 4 vCPUs (Intel Xeon).", "Our DFT code, HSE06 single point with band energies (34 atoms, 18 k-points, bands at 1 k-point): 2.6 min on 16 vCPUs (Intel Xeon).", "Our DFT code, r²SCAN single point with band energies (34 atoms, 50 k-points, bands at 4 k-points): 18 s on 16 vCPUs (Intel Xeon).", "Our DFT code, r²SCAN DFPT Γ-point phonons, permittivity and Born charges with their ground state (34 atoms, 24 k-points, further k-points of its own for the field's response): 3.3 min on 16 vCPUs (Intel Xeon).", "pydefect, finite-size charge corrections, 15 runs: 2 to 4 s each on 4 vCPUs, summing to 38 s.", "Its runs, timed or not, include those on the perfect crystal, and any on an element, but not those behind its hull of competing phases."]}}